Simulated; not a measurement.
{"formula": "Ag2W2O7", "space_group": "P-1", "property": "point defect", "of": {"defect": "Ag vacancy", "site": ["Ag", "2i", 0.2237, 0.835, 0.539]}, "method": {"name": "r²SCAN supercell at one k-point, searched from several starting structures in PBEsol, corrected for its size, and set against HSE06's band edges", "program": "VASP 6.6.1, with our DFT code for the band edges and the permittivity, and pydefect 0.10.1 for the correction", "known_error": "This sort of defect wasn't checked systematically, but donors' levels deeper than 0.1 eV were 0.4 eV from measured ones on average, and anion vacancies' 0.6 eV, and localised holes were up to 0.8 eV too deep; formation energies were 0.5 eV off for Schottky and Frenkel pairs, nearly all in halides, and a like calculation of neutral oxygen vacancies was 0.8 eV off."}, "notes": ["In such a compound of W, HSE06's gap may be too wide as well as too narrow, and the levels' depths err with it. The edges' error also passes into the formation energies of charged states, and of those with a shallow or localised carrier.", "The remaining notes are on the crystal's structure and ground state.", "r²SCAN puts Cu's and Ag's filled d levels too high, so such a compound's gap is typically 0.8 to 1.5 eV too narrow, and can close."], "caution": "Some of these results are doubtful; see the notes after them.", "values": {"host_band_gap_eV": 2.86, "stable_charges": [0, -1], "further_charges_may_be_stable": true, "transition_levels": [{"charges": "0/-1", "above_valence_band_eV": 0.55, "below_conduction_band_eV": 2.31, "kind": "hole localised at the defect"}], "formation_energy_with_fermi_level_at_valence_band_top_eV": {"0": 1.51, "-1": 2.06}, "formation_energy_with_fermi_level_in_mid_gap_eV": 0.63, "growth_for_these_energies": {"chemical_potentials_from_elements_at_0_K_eV": {"Ag": 0.0}, "in_equilibrium_with": ["elemental Ag", "solid WO₃ from the Materials Project"]}, "unpaired_electrons": {"0": 1, "-1": 0}, "capture_of_a_carrier": {"charge_before": 0, "captures": "electron", "zero_phonon_line_eV": 2.31, "relaxation_energy_eV": 0.38, "mean_phonon_energy_meV": 65, "huang_rhys_factor": null, "classical_barrier_to_nonradiative_capture_eV": 2.5, "emission_peak_if_radiative_eV": 1.94, "emission_width_at_300_K_eV": 0.4}}, "structure": {"cell": {"a": 6.014, "b": 7.084, "c": 7.605, "alpha": 72.55, "beta": 85.53, "gamma": 76.52}, "sites": [["Ag", "2i", 0.2212, 0.2132, 0.2452], ["Ag", "2i", 0.2237, 0.835, 0.539], ["W", "2i", 0.2321, 0.2465, 0.7239], ["W", "2i", 0.2254, 0.7906, 0.046], ["O", "2i", 0.0733, 0.7865, 0.2954], ["O", "2i", 0.1075, 0.1426, 1.0018], ["O", "2i", 0.1654, 0.5052, 0.6983], ["O", "2i", 0.2771, 0.5361, 0.0686], ["O", "2i", 0.2987, 0.9016, 0.8046], ["O", "2i", 0.3424, 0.2271, 0.5051], ["O", "2i", 0.482, 0.816, 0.1536]], "relaxed_in": "r²SCAN", "starting_structure": "a measured one from the Crystallography Open Database"}, "ground_state": {"method": "r²SCAN", "program": "our DFT code", "energy_above_hull_meV_per_atom": 0, "magnetic_order": "none"}, "notes_on_the_results": {"notes": ["Charges from +1 to −1 were calculated, in a supercell of 88 atoms whose images lie 10.1 Å apart. There, at one mean-value k-point, away from Γ, VASP relaxed 13 defect structures with PBEsol, and then, with r²SCAN, the best at each charge that the defect held. A relaxation stops, often at its first step in the second functional, once it is predicted to gain under 4 meV more in the first or 8 meV in the second, and that gain is counted. One that runs out of steps may have up to 50 meV left. The size correction (after Kumagai and Oba) uses a static permittivity of 10 to 21 by axis. Of two sites it is on the one that is lowest at a charge of −1, by 0.05 eV in PBEsol. Its other charges were started only there, and on another site its levels may differ.", "Aligned by the mean electrostatic potential, HSE06's valence-band top lies 0.75 eV below r²SCAN's, and its conduction-band bottom 0.37 eV above r²SCAN's, whose gap is 1.74 eV with the supercell's settings. These values leave out spin–orbit coupling, which narrows the ground state's gap by 0.03 eV. Unless it is said below, a deep level stays put while those edges move, so its depth changes by that edge's shift.", "At the level (0/−1) the hole is localised on and around one Ag (one with 4 O neighbours). Its energy is taken from the orbital that it empties, in the distorted cell with that orbital filled, since r²SCAN would spread it out, and moves with the valence-band top from r²SCAN to HSE06. It isn't known whether the defect can turn positive, since no starting structure put a second hole into the first one's distortion.", "At a charge of −1, its 4 nearest O (at first 2.27 to 2.56 Å away) move about 0.05 Å outwards. At a charge of 0 the defect has the localised hole. 40% of its orbital is on one Ag, with 22% on another Ag nearby. The first Ag's 4 bonds to O, of 2.20 to 2.52 Å, change by between −0.09 and +0.05 Å.", "By these energies the crystal can't form from O₂ at 1000 K and 1 bar (−1.10 eV for O), so the growth that needs the least of that gas is taken, whether or not it is the best.", "At a charge of 0 the defect can capture an electron from the conduction-band bottom, which frees 2.31 eV. The atoms then move, by 3.3 amu^½ Å in mass-weighted distance, and give 0.38 eV to phonons, so the emission peaks at 1.94 eV. Of that relaxation, 0.18 eV is the correction for the cell's size, mostly for the ions' polarisation beyond it. The motion and its forces are only those within the cell. By the forces that set off that motion, the phonons' mean energy is 65 meV, and so the Huang–Rhys factor is 5.7. That makes the band 0.37 eV wide at half its height in the cold, and 0.40 eV at 300 K. The two states' parabolas cross 2.5 eV up, which is the classical barrier to capture without light. Any error in HSE06's gap passes into these energies. Stiff modes rule the phonons' mean energy, and far softer ones the atoms' motion, so that Huang–Rhys factor can't be trusted. In our tests in GaN, this method's emission peaks were 0.15 to 0.9 eV too low.", "By this method a hole also traps itself in the perfect crystal, by perhaps 0.21 eV, so no more than the rest of its depth binds it to the defect.", "With the Fermi level at the valence-band top, the formation energy is 2.92 eV at a charge of +1. By these runs that charge is never stable, and in a larger cell the defect may not keep it.", "With the Fermi level less than 0.80 eV below the conduction-band bottom its energy is below zero, so it would form until it had pushed the Fermi level back.", "The remaining notes are on the crystal's structure and ground state.", "The crystal's relaxation moved far from the starting structure."]}, "run_times": {"this_property": ["Our DFT code, r²SCAN single point (22 atoms, 36 k-points): 13 s on 4 vCPUs (Intel Xeon 6975P-C).", "Our DFT code, HSE06 single point with band energies (22 atoms, 36 k-points, bands at 1 k-point): 2.8 min on 16 vCPUs (AMD EPYC).", "Our DFT code, r²SCAN single point with band energies (22 atoms, 72 k-points, bands at 4 k-points): 19 s on 4 vCPUs (AMD EPYC 9R45).", "Our DFT code, r²SCAN DFPT Γ-point phonons, permittivity and Born charges with their ground state (22 atoms, 60 k-points, further k-points of its own for the field's response): 10 s on one H100 GPU.", "pydefect, finite-size charge corrections, 19 runs: 2 to 5 s each on 4 vCPUs, summing to 48 s.", "Its runs, timed or not, include those on the perfect crystal, and any on an element, but not those behind its hull of competing phases."]}}